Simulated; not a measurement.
{"formula": "TlHfS2Cl", "space_group": "P2_1/m", "property": "spin–orbit splittings at the band edges", "method": {"name": "r²SCAN with spin–orbit coupling", "program": "dft", "known_error": "In our tests on 11 semiconductors with no atom heavier than tellurium, r²SCAN's split-off energies were typically 5% under the measured ones (in Carrier and Wei, arXiv:cond-mat/0403409), while its gaps are usually too narrow, and its spin splittings have had only one test against measurement (Sakano et al., arXiv:1205.3005)."}, "notes": ["The bands, and so the gap, were made self-consistent with spin–orbit coupling, with no atom moved.", "The crystal has an inversion, which with time reversal keeps every level twofold, so no band's spins are split.", "Coordinates of k are in the reciprocal axes of the conventional cell.", "The remaining notes are on the crystal's structure and ground state.", "The gap in r²SCAN+rVV10 is typically 20 to 30% too narrow, by our tests."], "structure": {"cell": {"a": 8.332, "b": 3.678, "c": 8.804, "beta": 107.52}, "sites": [["Tl", "2e", 0.1956, 0.25, 0.2634], ["Hf", "2e", 0.683, 0.25, 0.1444], ["S", "2e", 0.127, 0.25, 0.8879], ["S", "2e", 0.5315, 0.25, 0.8425], ["Cl", "2e", 0.7894, 0.25, 0.4337]], "relaxed_in": "r²SCAN+rVV10", "starting_structure": "a calculated one from the Alexandria database"}, "values": {"r²SCAN_gap_without_the_coupling_eV": 1.67, "r²SCAN_gap_with_the_coupling_eV": 1.66, "valence_top_at": "near k = (0.46, 0, −0.12)", "conduction_bottom_at": "zone-boundary point k = (0.5, 0, −0.5)", "valence_spin_splitting_meV": 0, "valence_spin_splitting_coefficient_α_eV_Å": 0, "conduction_spin_splitting_meV": 0, "conduction_spin_splitting_coefficient_α_eV_Å": 0}, "ground_state": {"method": "r²SCAN+rVV10", "program": "dft", "energy_above_hull_meV_per_atom": 7, "magnetic_order": "none"}, "notes_on_the_results": {"notes": ["Without the coupling, neither edge is a threefold level that lies clear of the other bands, so no split-off energy is given."]}, "run_times": {"this_property": ["r²SCAN single point, 2 runs (10 atoms): 8 s (36 k-points) and 20 s (150 k-points) on 4 vCPUs (Intel Xeon).", "r²SCAN single point with band energies (10 atoms, 36 k-points, bands at 103 k-points): 8 s on 16 vCPUs (Intel Xeon).", "r²SCAN single point with band energies, 2 runs (10 atoms, 36 k-points): 11 s (bands at 23 k-points) and 15 s (bands at 40 k-points) on 4 vCPUs (Intel Xeon).", "r²SCAN+SOC single point with band energies (10 atoms, 36 k-points, with a search for the band edges over many further k-points): 8 s on 16 vCPUs (AMD EPYC).", "Together these used 7.9 vCPU-minutes."]}}